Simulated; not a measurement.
{"title": "First ligand exchange, on hydroxylated wurtzite ZnO(0001), with 5.6 bridging OH per nm²: Zn(iPr)₂ binds at O–H and loses iPr as C₃H₈", "sort": "first ligand exchange", "process": "Steps of this sort occur in a precursor's half-cycle of atomic layer deposition. These molecules and this surface are one of many combinations that were calculated for comparison, and need not be a working process.", "equation": "O–H* + Zn(iPr)₂ → O–Zn(iPr)* + C₃H₈", "notation": "A star marks what is bound to the surface. iPr is isopropyl.", "surface": "hydroxylated wurtzite ZnO(0001), with 5.6 bridging OH per nm²", "molecules": ["Zn(iPr)₂, diisopropylzinc", "C₃H₈, propane"], "series": [{"series": "on several surfaces: Zn(iPr)₂ binds at X–H and loses iPr as C₃H₈", "what_changes": "the surface", "here": "hydroxylated wurtzite ZnO(0001), with 5.6 bridging OH per nm²"}, {"series": "on hydroxylated wurtzite ZnO(0001), with 5.6 bridging OH per nm²: ZnL₂ binds at O–H and loses L as HL", "what_changes": "the ligand L", "here": "iPr"}], "method": {"slab": "The slab was cut from the bulk crystal, with 4 bilayers, of which the lowest 2 are held. It has one OH for every two top Zn, at places that were sought with the learned potential PET-MAD and ranked in r²SCAN+rVV10. Its back has H on half of the O, which fills its bands. The cell has r²SCAN+rVV10's own lattice constants. The slab is undoped, so the field of the crystal's spontaneous polarisation isn't screened by carriers. For this record DFT relaxed all but the 54 held atoms of the slab's 114 (Zn₄₈H₁₂O₅₄), in a periodic cell of 11.17 by 11.17 Å at 120° (1.08 nm²) that is 30 Å high.", "dft": "Plane-wave PAW DFT in our DFT code, with a cutoff of 540 eV (around which the plane waves fade out), the Γ point alone, Gaussian smearing of 0.01 eV and a dipole correction. Each gas is one molecule in a box, at the same cutoff. Structures were converged on r²SCAN+rVV10's own forces, to 0.03 eV/Å unless a doubt says otherwise, by our optimiser, in which a learned potential only chooses the next point. Each energy is then a single point with a search for lower electronic states, magnetic ones included. The values in HSE06-D3(BJ), rev-vdW-DF2 and RPBE are such single points on r²SCAN+rVV10's structures, and not those methods' own minima or saddles. RPBE has no dispersion term, so can put a state that dispersion binds, as it does a large adsorbed molecule, far too high.", "search": "Paths were searched with the potential PET-MAD (PET-MAD-S 1.6, learned from r²SCAN without spin), with D3(BJ) added. From 16 choices of reacting atoms it relaxed 224 poses with the bonds half made, tried to climb from 36 of them to saddles, and drove the bonds from 20 other starts, and found 41 paths, repeats included. The choices were of these sorts: at an OH bonded to three Zn, with that group's own hydrogen; at an OH bonded to three Zn, with the proton of a neighbour, an OH bonded to three Zn; at an O atom bonded to four Zn, with the proton of a neighbour, an OH bonded to three Zn; at an OH bonded to three Zn, with that group's own hydrogen, from a start that also touches an O atom bonded to four Zn; at an OH bonded to three Zn, with that group's own hydrogen, from a start that also touches an OH bonded to three Zn. A second learned potential made 177 further searches for saddles and relaxed 200 poses of the adsorbed gas. 9 of the lowest paths were then tried in DFT. The record gives one that runs downhill from the gas if there is one, and otherwise the lowest, preferring those without side reactions. Each saddle has a negative curvature in DFT, and was followed down on both sides. A lower path, or another reaction altogether, may exist. Any barrier between the gas and the path's start wasn't searched for in DFT.", "zero_point_terms": "They are harmonic, from the vibrations of 18 atoms at and around the reacting bonds, with all the others held. Each is for r²SCAN+rVV10's own states, and needn't suit a method whose value is between others. None is given for a value whose free molecule isn't wholly among those atoms.", "warnings": "The optimiser's points go through the program's interface for dynamics, which can warn of a trajectory's energy whenever the search jumps to an unrelated structure. A real change of electronic state at a given structure shows against its single point, and is then listed as a doubt."}, "known_errors": ["This sort of step missed our check against measurements. Against 4 measured apparent activation energies, of silanes with silica's OH and of water with Al–CH₃, with zero-point terms added, r²SCAN+rVV10 was off by 0.27 eV on average (31% of their mean size), and too low in 2. On the same structures the error was 0.26 eV (30%) in HSE06-D3(BJ), 0.28 eV (33%) in rev-vdW-DF2, 0.48 eV (56%) in RPBE. Of 5 differences over 0.3 eV between those cases, r²SCAN+rVV10 had the right sign in 3, and was off by 0.45 eV (55%) on average. One reference was measured in supercritical CO₂, and one is our slope through two measured rates. No barrier of a metal precursor, or on a nitride, was checked. As a rough test of energies, one molecule's ligand exchanges in r²SCAN+rVV10 released this share of a whole cycle's measured heat, which includes the film's condensation: 72% for Al₂O₃.", "In 97 random steps of this kind, searched with one potential, a second search with twice the tries found a path more than 0.1 eV lower, or one with no barrier, in 16, where barriers averaged 0.9 eV. Three slower ones hadn't ended, and neither search can find a mechanism that wasn't among its routes.", "On our structures, mostly of non-metals, VASP's single points repeated 133 of r²SCAN+rVV10's barriers to 0.008 eV on average (1% of their mean size), and 159 reaction energies to 0.012 eV (1%). A finer k-mesh moved such values by under 0.01 eV on average (under 1%), and by 0.17 eV at most.", "Energies are electronic ones, extrapolated to no smearing, with no zero-point, thermal or entropy terms and no spin–orbit coupling. They hold for this slab and coverage, and the slab's size wasn't varied for this case."], "doubts": ["Some of these results are doubtful; see the notes after them."], "reacting_bonds": {"site_and_mechanism": "at an OH bonded to three Zn, with that group's own hydrogen", "bonds_to_form": ["H112–C127", "Zn115–O106"], "bonds_to_break": ["O106–H112", "Zn115–C127"]}, "outcome": "One saddle was found on the path.", "values": [{"quantity": "barrier", "definition": "The energy of the saddle less that of the path's start.", "eV": {"r²SCAN+rVV10": 0.49, "HSE06-D3(BJ)": 0.57, "rev-vdW-DF2": 0.43, "RPBE": 0.48}, "agreement": "The slab's 3 methods with dispersion span 0.14 eV, or 29% of r²SCAN+rVV10's value.", "zero_point_term_to_add_eV": {"r²SCAN+rVV10": -0.11}}, {"quantity": "saddle's energy from the gas", "definition": "The energy of the saddle less that of the reactants apart. It's negative where the saddle lies below the gas's level.", "eV": {"r²SCAN+rVV10": -0.87, "HSE06-D3(BJ)": -0.82, "rev-vdW-DF2": -0.5, "RPBE": 1.02}, "agreement": "The slab's 3 methods with dispersion agree on the sign, and span 0.37 eV, or 43% of r²SCAN+rVV10's value. RPBE, without dispersion, has the opposite sign to r²SCAN+rVV10."}, {"quantity": "reverse barrier", "definition": "The energy of the saddle less that of the path's end.", "eV": {"r²SCAN+rVV10": 1.32, "HSE06-D3(BJ)": 1.35, "rev-vdW-DF2": 1.33, "RPBE": 1.57}, "agreement": "The slab's 3 methods with dispersion span 0.03 eV, or 2% of r²SCAN+rVV10's value.", "zero_point_term_to_add_eV": {"r²SCAN+rVV10": -0.17}}, {"quantity": "largest rise", "definition": "Each method's own largest rise from one state to a later one, between the reactants and the products, among the states that it calculated. In r²SCAN+rVV10 it's from the path's start to the saddle.", "eV": {"r²SCAN+rVV10": 0.49, "HSE06-D3(BJ)": 0.57, "rev-vdW-DF2": 0.43, "RPBE": 1.02}, "agreement": "The slab's 3 methods with dispersion span 0.14 eV, or 29% of r²SCAN+rVV10's value.", "zero_point_term_to_add_eV": {"r²SCAN+rVV10": -0.11}}, {"quantity": "adsorption energy", "definition": "The energy of the path's start less that of the reactants apart. It's negative where the gas binds, before it reacts. Only places near the reacting sites were searched.", "eV": {"r²SCAN+rVV10": -1.35, "HSE06-D3(BJ)": -1.39, "rev-vdW-DF2": -0.93, "RPBE": 0.54}, "agreement": "The slab's 3 methods with dispersion agree on the sign, and span 0.46 eV, or 34% of r²SCAN+rVV10's value. RPBE, without dispersion, has the opposite sign to r²SCAN+rVV10."}, {"quantity": "reaction energy", "definition": "The energy of the products apart less that of the reactants apart. It's negative where the step releases energy. The surface after was relaxed from this path's end, and may not be in its lowest form.", "eV": {"r²SCAN+rVV10": -1.73, "HSE06-D3(BJ)": -1.71, "rev-vdW-DF2": -1.49, "RPBE": -0.81}, "agreement": "The slab's 3 methods with dispersion agree on the sign, and span 0.24 eV, or 14% of r²SCAN+rVV10's value. RPBE, without dispersion, has the same sign as r²SCAN+rVV10."}, {"quantity": "reaction energy before anything leaves", "definition": "The energy of the path's end less that of the reactants apart.", "eV": {"r²SCAN+rVV10": -2.18, "HSE06-D3(BJ)": -2.17, "rev-vdW-DF2": -1.83, "RPBE": -0.54}, "agreement": "The slab's 3 methods with dispersion agree on the sign, and span 0.35 eV, or 16% of r²SCAN+rVV10's value. RPBE, without dispersion, has the same sign as r²SCAN+rVV10."}, {"quantity": "desorption energy of what leaves", "definition": "The energy of the products apart less that of the path's end. It includes the surface's relaxation afterwards, and no barrier to it was searched for.", "eV": {"r²SCAN+rVV10": 0.45, "HSE06-D3(BJ)": 0.46, "rev-vdW-DF2": 0.34, "RPBE": -0.27}, "agreement": "The slab's 3 methods with dispersion agree on the sign, and span 0.12 eV, or 27% of r²SCAN+rVV10's value. RPBE, without dispersion, has the opposite sign to r²SCAN+rVV10.", "zero_point_term_to_add_eV": {"r²SCAN+rVV10": -0.03}}], "rate_constants": {"about": "log₁₀ of rates in s⁻¹ over one saddle at one site, by harmonic transition-state theory. Each takes its method's energies, and r²SCAN+rVV10's quantum vibrations of the atoms that the zero-point terms cover, with those under 50 cm⁻¹ raised to that. The spread is that of the methods with dispersion. It isn't the whole error, since tunnelling, other paths, anharmonic motion and the other atoms' entropy are left out. None is given where a barrier is too low for the theory, or from a molecule that the method binds by under 3kT. They haven't been checked against measurements, and aren't rates of growth or etching.", "tables": [{"of": "From the path's start over the saddle. The molecule can desorb instead, so this doesn't rank gases by how readily they react.", "rates": [{"celsius": 100, "log10_per_second": {"r²SCAN+rVV10": 7.6, "HSE06-D3(BJ)": 6.5, "rev-vdW-DF2": 8.4, "RPBE": null}, "spread_in_decades": 1.9}, {"celsius": 200, "log10_per_second": {"r²SCAN+rVV10": 8.7, "HSE06-D3(BJ)": 7.8, "rev-vdW-DF2": 9.4, "RPBE": null}, "spread_in_decades": 1.6}, {"celsius": 300, "log10_per_second": {"r²SCAN+rVV10": 9.5, "HSE06-D3(BJ)": 8.7, "rev-vdW-DF2": 10.0, "RPBE": null}, "spread_in_decades": 1.3}, {"celsius": 400, "log10_per_second": {"r²SCAN+rVV10": 10.0, "HSE06-D3(BJ)": 9.3, "rev-vdW-DF2": 10.4, "RPBE": null}, "spread_in_decades": 1.1}]}, {"of": "Backwards from the path's end over the saddle. The molecule can desorb instead, so this doesn't rank gases by how readily they react.", "rates": [{"celsius": 100, "log10_per_second": {"r²SCAN+rVV10": -3.4, "HSE06-D3(BJ)": -3.9, "rev-vdW-DF2": -3.6, "RPBE": null}, "spread_in_decades": 0.5}, {"celsius": 200, "log10_per_second": {"r²SCAN+rVV10": -0.1, "HSE06-D3(BJ)": -0.5, "rev-vdW-DF2": -0.2, "RPBE": null}, "spread_in_decades": 0.4}, {"celsius": 300, "log10_per_second": {"r²SCAN+rVV10": 2.1, "HSE06-D3(BJ)": 1.8, "rev-vdW-DF2": 2.0, "RPBE": null}, "spread_in_decades": 0.3}, {"celsius": 400, "log10_per_second": {"r²SCAN+rVV10": 3.6, "HSE06-D3(BJ)": 3.3, "rev-vdW-DF2": 3.5, "RPBE": null}, "spread_in_decades": 0.3}]}]}, "notes": ["A separate search over sites and conformers found no product of this equation alone that lies more than 0.05 eV below this path's."], "states": {"about": "All of these are r²SCAN+rVV10's, unless a key names another method. An atom's number is its place in the cell, and a bonded neighbour is any atom within about 1.3 times the sum of the covalent radii, which at a saddle can be a mere contact. Energies count from the surface before the step, with any arriving gas far away. An imaginary wavenumber is from DFT's curvature along a direction that the optimiser's model gave, so its size is a lower limit. Stiff vibrations are the harmonic ones above 1300 cm⁻¹, of the atoms around the reacting bonds alone. A slab's gap and edges are those of the whole thin slab at its k-points, surface states and underside included, so they aren't the material's own. Where a molecule has no bound empty level, its LUMO is a state of its box. The dipole is the whole cell's, and is positive where its positive end is on top.", "in_order": [{"state": "the surface before the step", "is": "a minimum", "lengths_Å": {"O106–H112": 0.96}, "stiff_vibrations_per_cm": [3830], "bonded_neighbours_Å": {"O106": "H112 0.96, Zn102 2.09, Zn92 2.20, Zn94 2.21", "H112": "O106 0.96"}, "bader_charges_e": {"O106": -1.25, "H112": 0.54}, "gap_eV": {"r²SCAN+rVV10": 1.57, "HSE06-D3(BJ)": 2.86}, "band_edges_from_the_vacuum_eV": {"r²SCAN+rVV10": {"highest_filled": -4.23, "lowest_empty": -2.67}, "HSE06-D3(BJ)": {"highest_filled": -4.99, "lowest_empty": -2.13}}, "dipole_e_Å": 0.35}, {"state": "the arriving gas", "is": "a molecule of ZnC₆H₁₄", "lengths_Å": {"Zn115–C127": 1.94}, "bonded_neighbours_Å": {"Zn115": "C117 1.94, C127 1.94", "C127": "H132 1.10, C128 1.53, C126 1.53, Zn115 1.94"}, "bader_charges_e": {"Zn115": 0.76, "C127": -0.26}, "homo_lumo_gap_eV": {"r²SCAN+rVV10": 4.7, "HSE06-D3(BJ)": 5.11}}, {"state": "the path's start", "is": "a minimum", "energy_eV": -1.35, "lengths_Å": {"H112–C127": 2.4, "Zn115–O106": 2.81, "O106–H112": 0.97, "Zn115–C127": 2.01}, "bonded_neighbours_Å": {"O106": "H112 0.97, Zn102 2.11, Zn94 2.13, Zn92 2.15", "H112": "O106 0.97", "Zn115": "O105 2.01, C117 2.01, C127 2.01", "C127": "H132 1.10, C126 1.52, C128 1.53, Zn115 2.01"}, "bader_charges_e": {"O106": -1.26, "H112": 0.57, "Zn115": 0.91, "C127": -0.25, "sum over the atoms from the gas": -0.08}, "gap_eV": {"r²SCAN+rVV10": 0.69, "HSE06-D3(BJ)": 1.65}, "dipole_e_Å": -0.44, "other_bonds_since_the_reactants": "O105–Zn115 formed, and Zn91–O105, Zn94–O105 and Zn96–O108 parted"}, {"state": "the saddle", "is": "a saddle", "energy_eV": -0.87, "lengths_Å": {"H112–C127": 1.43, "Zn115–O106": 2.49, "O106–H112": 1.23, "Zn115–C127": 2.21}, "angles_deg": {"O106–H112–C127": 172, "Zn115–C127–H112": 57, "H112–O106–Zn115": 47, "C127–Zn115–O106": 69}, "imaginary_wavenumber_per_cm": 1157, "bonded_neighbours_Å": {"O106": "H112 1.23, Zn102 2.05, Zn94 2.07, Zn92 2.15", "H112": "O106 1.23, Zn115 1.88", "Zn115": "H112 1.88, O105 1.93, C117 1.98, C127 2.21, Zn94 2.95", "C127": "H132 1.11, C128 1.52, C126 1.53, Zn115 2.21"}, "bader_charges_e": {"O106": -1.24, "H112": 0.42, "Zn115": 1.0, "C127": -0.28}, "gap_eV": {"r²SCAN+rVV10": 1.08, "HSE06-D3(BJ)": 2.06}, "dipole_e_Å": -0.24, "other_bonds_since_the_reactants": "Zn94–Zn115 and O105–Zn115 formed, and Zn91–O105, Zn94–O105 and Zn96–O108 parted"}, {"state": "the path's end", "is": "a minimum", "energy_eV": -2.18, "lengths_Å": {"H112–C127": 1.09, "Zn115–O106": 1.91, "O106–H112": 2.5, "Zn115–C127": 3.91}, "bonded_neighbours_Å": {"O106": "Zn115 1.91, Zn102 2.00, Zn94 2.11, Zn92 2.21", "H112": "C127 1.09", "Zn115": "O106 1.91, O105 1.97, C117 1.98", "C127": "H112 1.09, H132 1.10, C126 1.52, C128 1.52"}, "bader_charges_e": {"O106": -1.25, "H112": 0.02, "Zn115": 1.02, "C127": 0.07}, "gap_eV": {"r²SCAN+rVV10": 1.36, "HSE06-D3(BJ)": 2.42}, "dipole_e_Å": -0.19, "other_bonds_since_the_reactants": "O105–Zn115 formed, and Zn91–O105, Zn94–O105 and Zn96–O108 parted"}, {"state": "the surface after the step", "is": "a minimum", "lengths_Å": {"Zn115–O106": 1.9}, "stiff_vibrations_per_cm": [2999], "bonded_neighbours_Å": {"O106": "Zn115 1.90, Zn102 2.00, Zn94 2.12, Zn92 2.19", "Zn115": "O106 1.90, O105 1.97, C117 1.98"}, "bader_charges_e": {"O106": -1.25, "Zn115": 1.02}, "gap_eV": {"r²SCAN+rVV10": 1.35, "HSE06-D3(BJ)": 2.41}, "band_edges_from_the_vacuum_eV": {"r²SCAN+rVV10": {"highest_filled": -4.93, "lowest_empty": -3.58}, "HSE06-D3(BJ)": {"highest_filled": -5.53, "lowest_empty": -3.12}}, "dipole_e_Å": -0.22, "other_bonds_since_the_reactants": "O105–Zn115 formed, and Zn91–O105, Zn94–O105 and Zn96–O108 parted"}, {"state": "the leaving gas", "is": "a molecule of C₃H₈", "lengths_Å": {"H112–C127": 1.09}, "bonded_neighbours_Å": {"H112": "C127 1.09", "C127": "H132 1.09, H112 1.09, C126 1.52, C128 1.52"}, "bader_charges_e": {"H112": -0.03, "C127": 0.09}, "homo_lumo_gap_eV": {"r²SCAN+rVV10": 7.93, "HSE06-D3(BJ)": 8.32}}]}, "structures": {"about": "Positions in Å of the reacting groups and the atoms that hold them, with the vacuum along +z. The slab is periodic in its plane, so two bonded atoms may be printed a cell apart. The minima and saddles are r²SCAN+rVV10's.", "the path's start": "Zn92 0.70 8.07 15.57; Zn94 0.78 4.93 15.44; Zn102 -1.82 6.38 15.32; O105 -1.40 3.09 17.28; O106 -0.17 6.41 16.63; H112 -0.35 6.42 17.59; Zn115 -0.44 4.34 18.51; C116 1.92 2.44 18.51; C117 1.48 3.85 18.86; C118 2.49 4.86 18.30; H119 2.94 2.21 18.85; H120 1.91 2.28 17.42; H121 1.26 1.68 18.94; H122 1.54 3.94 19.96; H123 2.54 4.81 17.20; H124 3.52 4.66 18.65; H125 2.25 5.89 18.56; C126 -3.05 5.77 18.36; C127 -1.84 5.57 19.26; C128 -1.39 6.92 19.83; H129 -3.90 6.22 18.89; H130 -3.39 4.82 17.91; H131 -2.83 6.46 17.53; H132 -2.18 4.96 20.12; H133 -2.20 7.44 20.36; H134 -1.05 7.60 19.04; H135 -0.56 6.81 20.53", "the saddle": "Zn92 0.66 8.01 15.64; Zn94 0.77 4.97 15.42; Zn102 -1.78 6.36 15.34; O105 -1.50 3.18 17.28; O106 -0.20 6.32 16.65; H112 -0.70 6.10 17.76; Zn115 -0.21 4.32 18.13; C116 2.13 2.53 18.54; C117 1.62 3.95 18.80; C118 2.63 4.98 18.32; H119 3.12 2.36 18.99; H120 2.24 2.34 17.47; H121 1.46 1.77 18.94; H122 1.53 4.07 19.89; H123 2.81 4.89 17.23; H124 3.62 4.85 18.79; H125 2.31 6.01 18.49; C126 -2.83 6.30 18.43; C127 -1.44 5.95 18.97; C128 -0.83 7.09 19.77; H129 -3.53 6.57 19.22; H130 -3.26 5.46 17.87; H131 -2.77 7.16 17.75; H132 -1.58 5.10 19.66; H133 -1.48 7.43 20.59; H134 -0.64 7.95 19.13; H135 0.13 6.80 20.21", "the path's end": "Zn92 0.66 7.99 15.64; Zn94 0.76 4.97 15.31; Zn102 -1.79 6.33 15.39; O105 -1.43 3.46 17.25; O106 -0.25 6.25 16.66; H112 -1.13 7.67 18.51; Zn115 -0.08 4.77 17.85; C116 1.84 2.82 18.86; C117 1.49 4.30 18.95; C118 2.68 5.15 18.52; H119 2.73 2.57 19.46; H120 2.08 2.53 17.82; H121 1.03 2.17 19.19; H122 1.27 4.53 20.00; H123 2.95 4.95 17.47; H124 3.58 4.94 19.12; H125 2.47 6.23 18.58; C126 -3.25 7.98 18.36; C127 -1.96 7.93 19.18; C128 -1.70 9.24 19.91; H129 -4.12 8.17 18.99; H130 -3.42 7.04 17.83; H131 -3.20 8.78 17.62; H132 -2.03 7.11 19.91; H133 -2.49 9.46 20.62; H134 -1.67 10.08 19.21; H135 -0.75 9.22 20.45"}, "notes_on_the_results": {"doubts": ["Off the path, the search met a minimum at -1.67 eV in r²SCAN+rVV10, in which bonds have already changed (Zn115–C127 parted). So there may be an easier way, and no value counts from it.", "Another proposed path, which might be lower, came to nothing in DFT. It reacted in another way first.", "One of the potential's lowest adsorbed complexes reacted as DFT relaxed it, by this step or another, so there may be a way with no barrier, or a deeper well before the saddle."]}, "run_times": ["search for the step's paths with the learned potential PET-MAD and D3(BJ) (135 atoms): 10,198 s on 16 vCPUs (AMD EPYC).", "first guesses at the step's saddles with the learned potential PET-MAD and D3(BJ) (135 atoms): 661 s on 16 vCPUs (AMD EPYC).", "searches for saddles and their ends with a learned potential, and not DFT, 3 runs (135 atoms): 32 to 247 s each on one shared H100.", "turning groups about their bonds, with no energies: 3 s on 4 vCPUs (AMD EPYC).", "relaxations with a learned potential, and not DFT, 2 runs (124 to 135 atoms): 69 to 91 s each on one shared H100.", "checks of the proposed structures with the learned potential PET-MAD and D3(BJ), 2 runs (135 atoms): 56 to 320 s each on 8 vCPUs (AMD EPYC).", "r²SCAN+rVV10 relaxation in our DFT code, with the learned potential PET-MAD choosing the steps, 10 runs (114 to 135 atoms): 48 to 382 s each on 16 vCPUs (AMD EPYC, Intel Xeon).", "r²SCAN+rVV10 single point in our DFT code, with a search for lower electronic states, 13 runs (114 to 135 atoms): 55 to 658 s each on 16 vCPUs (AMD EPYC, AMD EPYC 9755, Intel Xeon).", "r²SCAN+rVV10 relaxation of a molecule in our DFT code, with the learned potential PET-MAD choosing the steps, 3 runs (11 to 21 atoms): 37 to 95 s each on 8 vCPUs (AMD EPYC, Intel Xeon).", "r²SCAN+rVV10 single point of a molecule in our DFT code, with a search for lower electronic states, 3 runs (11 to 21 atoms): 21 to 70 s each on 8 vCPUs (AMD EPYC, AMD EPYC 9755).", "r²SCAN+rVV10 search for saddles and their ends in our DFT code, with the learned potential PET-MAD choosing the steps (135 atoms): 3,212 s on 16 vCPUs (AMD EPYC).", "search for the lowest product with the learned potential PET-MAD and D3(BJ) (135 atoms): 706 s on 16 vCPUs (AMD EPYC).", "rev-vdW-DF2 single point of a molecule in our DFT code, with a search for lower electronic states, 2 runs (11 to 21 atoms): 38 to 57 s each on 8 vCPUs (Intel Xeon).", "RPBE single point of a molecule in our DFT code, with a search for lower electronic states, 2 runs (11 to 21 atoms): 18 to 36 s each on 8 vCPUs (Intel Xeon).", "HSE06-D3(BJ) single point of a molecule in our DFT code, with a search for lower electronic states (21 atoms): 9 s on one H100.", "HSE06-D3(BJ) single point of a molecule in our DFT code, with a search for lower electronic states (11 atoms): 41 s on 8 vCPUs (Intel Xeon).", "rev-vdW-DF2 single point in our DFT code, with a search for lower electronic states, 2 runs (114 to 135 atoms): 44 to 60 s each on 16 vCPUs (AMD EPYC).", "RPBE single point in our DFT code, with a search for lower electronic states, 2 runs (114 to 135 atoms): 37 to 82 s each on 16 vCPUs (AMD EPYC, Intel Xeon).", "HSE06-D3(BJ) single point in our DFT code, with a search for lower electronic states (114 atoms): 17 s on one H200.", "rev-vdW-DF2 single points on 4 structures in our DFT code, with a search for lower electronic states (135 atoms): 278 s on 16 vCPUs (Intel Xeon 6975P-C).", "RPBE single points on 4 structures in our DFT code, with a search for lower electronic states (135 atoms): 154 s on 16 vCPUs (AMD EPYC).", "HSE06-D3(BJ) single points on 4 structures in our DFT code, with a search for lower electronic states (135 atoms): 76 s on one H100.", "r²SCAN+rVV10 force constants by finite differences in our DFT code, 6 runs (114 to 135 atoms): 273 to 2,946 s each on 16 vCPUs (AMD EPYC, AMD EPYC 9755, Intel Xeon).", "r²SCAN+rVV10 force constants by finite differences in our DFT code, 2 runs (11 to 21 atoms): 446 to 866 s each on 8 vCPUs (Intel Xeon).", "HSE06-D3(BJ) single point in our DFT code, with a search for lower electronic states (135 atoms): 638 s on 16 vCPUs (Intel Xeon)."]}